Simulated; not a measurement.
{"formula": "Li4YOsO6", "space_group": "C2", "property": "relaxed structure and formation energy", "method": {"name": "r²SCAN", "program": "dft", "known_error": "On oxides and halides in our tests, it missed measured formation enthalpies by 0.07 eV per atom and volumes by 1% on average. Its competing phases and elements may have used any of our builds. Put on one zero, their energies agreed within 0.13 meV per atom in nine of ten, but about one magnetic run in fifty ended in another state."}, "notes": ["A learned potential took the relaxation's first steps, and DFT finished it. No distortion of lower symmetry was looked for, except any that an order of spins or orbitals brings, so the crystal may be unstable against one.", "The values with spin–orbit coupling rest on a further run, with no atom moved and the spins started along c. All the others leave it out.", "The hull is built from a list of measured and predicted phases of these elements, in the same method. Most of those were relaxed by a learned potential and then loosely by DFT, which in a few left the potential's cell as it was.", "In our tests the cohesive energies of 22 transition metals missed by 0.4 eV per atom on average, and a compound carries its elements' errors in proportion.", "A label such as Li1 counts that element's sites, in the structure's order.", "The formation energy is relative to bcc Li, hcp Y (ferromagnetic in r²SCAN, unlike the real metal; the moments lower that metal by about 40 meV per Y atom), hcp Os and O₂ molecules.", "Our list of phases has no other structure of this formula, so none was compared.", "Its gap is called direct or indirect in the zone of the magnetic cell, which is twice as large as the crystal's primitive cell and folds its bands.", "With spin–orbit coupling a gap in r²SCAN is usually too narrow, so it needn't be nearer the real one than the gap without.", "The magnetic orders were compared without spin–orbit coupling, which is strong on Os, and can change which is lowest.", "r²SCAN can choose the wrong magnetic order, or give one to a crystal that really has none."], "caution": "Some of these results are doubtful; see the notes after them.", "values": {"formation_energy_eV_per_atom": -2.227, "energy_above_hull_meV_per_atom": 35, "cohesive_energy_eV_per_atom": 5.19, "band_gap_eV": 1.59, "gap_is_direct": false, "least_direct_gap_eV": 1.65, "density_g_per_cm3": 5.4, "volume_Å3_per_atom": 10.33, "magnetic_order": "antiferromagnetic", "kind_of_order_is_decided_in_this_method": true, "net_moment_μB_per_formula_unit": 0.0, "formation_energy_with_spin_orbit_eV_per_atom": -2.228, "band_gap_with_spin_orbit_eV": 1.37, "dimensions_of_bonding": 3, "is_polar": true, "nearest_neighbours_Å": {"Os–O": 1.97, "Li–O": 1.98, "Y–O": 2.23}, "neighbours": {"Li1": "6 O (2 at 2.02, 2 at 2.11 and 2 at 2.55 Å) [LiO₆ octahedron, uneven bonds, angles 82 to 95°]", "Li2": "6 O (2 at 1.98, 2 at 2.07 and 2 at 2.69 Å) and 1 Li at 2.66 Å [LiO₆ octahedron, uneven bonds, angles 79 to 103°]", "Li3 and Li4": "6 O at 2.02 to 2.40 Å [LiO₆ octahedron, uneven bonds, angles 76 to 112°]", "Y": "6 O (2 at 2.23, 2 at 2.24 and 2 at 2.25 Å) [YO₆ octahedron, angles 79 to 97°]", "Os": "6 O (2 at 1.97, 2 at 1.98 and 2 at 2.00 Å) [OsO₆ octahedron]", "O1 and O3": "1 Os at 1.97 to 2.00 Å, 4 Li (3 at 2.02 to 2.40 and 1 at 2.55 to 2.69 Å) and 1 Y at 2.23 to 2.24 Å", "O2": "4 Li at 1.98 to 2.26 Å, 1 Os at 1.98 Å and 1 Y at 2.25 Å"}, "shortest_distances_of_other_pairs_Å": {"Li–Os": 2.87, "Li–Y": 3.09, "Y–Os": 3.11}, "lowest_mixture_of_other_formulas": [{"formula": "Li3OsO4", "space_group": "P-1", "share_of_atoms": 0.667, "formation_energy_eV_per_atom": -1.806, "structure_is_from": "our own calculations"}, {"formula": "LiYO2", "space_group": "Pnma", "share_of_atoms": 0.333, "formation_energy_eV_per_atom": -3.174, "structure_is_by_analogy": true}], "energy_above_that_mixture_meV_per_atom": 35}, "structure": {"cell": {"a": 5.32, "b": 9.48, "c": 5.154, "beta": 107.57}, "sites": [["Li", "2a", 0, 0, 0], ["Li", "2a", 0, 0.2811, 0], ["Li", "2a", 0, 0.6781, 0], ["Li", "2b", 0, 0.8138, 0.5], ["Y", "2b", 0, 0.4793, 0.5], ["Os", "2b", 0, 0.1485, 0.5], ["O", "4c", 0.2128, 0.0003, 0.7351], ["O", "4c", 0.2353, 0.1508, 0.2658], ["O", "4c", 0.2238, 0.2972, 0.7356]], "relaxed_in": "r²SCAN", "before_relaxation": {"source": "a calculated one from the Open Quantum Materials Database", "space_group": "C2", "cell": {"a": 5.33, "b": 9.295, "c": 5.212, "beta": 109.25}, "sites": [["Li", "2a", 0, 0, 0], ["Li", "2a", 0, 0.3087, 0], ["Li", "2a", 0, 0.6842, 0], ["Li", "2b", 0, 0.8326, 0.5], ["Y", "2b", 0, 0.4984, 0.5], ["Os", "2b", 0, 0.1662, 0.5], ["O", "4c", 0.2219, 0.0144, 0.7415], ["O", "4c", 0.2299, 0.1708, 0.2654], ["O", "4c", 0.2354, 0.3168, 0.7428]]}}, "notes_on_the_results": {"notes": ["Through their 6 O, Li1 to Li3 each share edges with 8 Li, 2 Y and 2 Os, and corners with 2 Li (Li–O–Li 171 to 173°), 2 Y and 2 Os. Through its 6 O, Li4 shares edges with 6 Li, 3 Y and 3 Os, and corners with 6 Li (Li–O–Li 171 to 173°). Through its 6 O, Y shares edges with 9 Li and 3 Os, and corners with 6 Li. Through its 6 O, Os shares edges with 9 Li and 3 Y, and corners with 6 Li.", "Without a U, the gap in r²SCAN of a compound with moments on an open d shell can be several times too narrow."]}, "run_times": {"relaxation_and_ground_state": ["The learned potential PET-MAD, first guess at the structure, which DFT may not use (12 atoms): 13 s on 4 vCPUs (AMD EPYC).", "r²SCAN single point, 8 runs: from 11 s (12 atoms, 80 k-points, light settings) to 33 s (24 atoms, 40 k-points, spin-polarised, light settings) on 4 vCPUs (Intel Xeon), summing to 3.0 min.", "r²SCAN single point, 4 runs (spin-polarised): from 13 s (24 atoms, 48 k-points, light settings) to 21 s (24 atoms, 144 k-points) on 16 vCPUs (Intel Xeon), summing to 62 s.", "r²SCAN relaxation (12 atoms, 80 k-points, spin-polarised, 7 steps): 12 s on 16 vCPUs (Intel Xeon).", "r²SCAN single point with band energies, 4 runs (24 atoms, spin-polarised): from 6 s (30 k-points, bands at 11 k-points) to 65 s (144 k-points, bands at 55 k-points) on 16 vCPUs, summing to 2.5 min.", "r²SCAN+SOC single point with band energies, 2 runs (24 atoms, 30 k-points): 25 s (bands at 11 k-points) and 44 s (with a search for the band edges over many further k-points) on 16 vCPUs (Intel Xeon).", "Together these used 92 vCPU-minutes."]}}